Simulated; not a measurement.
{"formula": "Mg2NbPd8", "space_group": "C2/m", "property": "orbital make-up of the electronic states", "method": {"name": "r²SCAN, with Löwdin's projections of the states", "program": "our DFT code", "known_error": "In our tests on 61 crystals, our DFT code and VASP agreed within 0.05 eV on a centre and 1 point on a share nine times in ten, but another choice of orbitals often changes a share by 10 to 60% of itself, and typically moves a centre by 0.1 eV, or by 0.3 for an early metal's d and 0.7 for a metal's p."}, "notes": ["Our DFT code projects the states on free atoms' orbitals, made orthogonal by Löwdin's method, and our own script averages over energy, so counts and shares are approximate.", "A shell's centre is the mean energy of the middle 80% of its filled states, over all its element's atoms, and its marks are the means around their 10% and 90% points. Its count includes its share of the bonds, so a formally empty shell has one too.", "Energies are from the Fermi level, and states are counted down to −12 eV, or −17 for Nb 4d. A shell may have gaps between its marks, so its centre is a mean and needn't be a level. Weight in a distant band can pull a mark far out, and the centre too.", "Densities of states are of both spins, and are converged to about 5%, except beside narrow peaks and in dips. Those at the Fermi level are averaged over about 0.1 eV, so beside a steep edge they take in its tail.", "The rest of the states lies in shells that aren't named, such as most elements' outer s, or in no orbital, as between the atoms. Most metals' empty p shells aren't projected on, so their neighbours' counts and shares take in part of that weight."], "structure": {"cell": {"a": 14.122, "b": 3.993, "c": 6.246, "beta": 106.46}, "sites": [["Mg", "4i", 0.2789, 0, 0.3492], ["Nb", "2a", 0, 0, 0], ["Pd", "4i", 0.0937, 0, 0.4501], ["Pd", "4i", 0.179, 0, 0.9163], ["Pd", "4i", 0.3627, 0, 0.8199], ["Pd", "4i", 0.4586, 0, 0.272]], "relaxed_in": "r²SCAN", "starting_structure": "a calculated one from the Alexandria database"}, "values": {"filled_shells": {"Nb 4d": {"electrons_per_atom": 3.9, "centre_eV": -3.13, "lower_mark_eV": -5.1, "upper_mark_eV": -0.4}, "Pd 4d": {"electrons_per_atom": 9.4, "centre_eV": -2.96, "lower_mark_eV": -4.8, "upper_mark_eV": -1.1}}, "states_at_the_fermi_level_per_eV_per_atom": 0.56, "mean_states_per_eV_per_atom_in_ranges_from_the_fermi_level": {"−1.5 to 0 eV": 0.9, "−0.3 to 0 eV": 0.52, "0 to 0.3 eV": 0.5, "0 to 1.5 eV": 0.47}, "shares_at_the_fermi_level_percent": {"Pd 4d": 43, "Nb 4d": 25, "the rest": 33}, "states_at_the_fermi_level_per_eV_per_atom_of_its_element": {"Nb 4d": 1.55, "Pd 4d": 0.33}}, "ground_state": {"method": "r²SCAN", "program": "our DFT code", "energy_above_hull_meV_per_atom": 73, "magnetic_order": "none"}, "notes_on_the_results": {"notes": ["Within 1.5 eV of the Fermi level the density of states, per eV and atom and averaged over about 0.1 eV, is highest (1.53) at the lower end of that range. Within 1.5 eV of the Fermi level it is lowest (0.38) at +1.15 eV."]}, "run_times": {"this_property": ["Our DFT code, r²SCAN single point with density of states (11 atoms, 486 k-points, 3,179-point k-mesh for the density of states): 2.5 min on 16 vCPUs (Intel Xeon)."]}}